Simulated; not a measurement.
{"formula": "KOCN", "space_group": "Ima2", "property": "effective masses", "method": {"name": "r²SCAN without spin–orbit coupling or phonons, as the bare bands' conductivity masses, averaged over each edge's carriers at 300 K", "program": "The DFT code and BoltzTraP2 26.3.1", "known_error": "In our tests against HSE06 with spin–orbit coupling, r²SCAN's mean masses were 8% off for the electrons of 12 semiconductors and 13% off for the holes of nine, which were mostly too light."}, "notes": ["A carrier's mass is the harmonic mean over directions.", "The distance to the next band is the least at one k-point, among the states within 0.1 eV of the edge.", "Coordinates of k are in the reciprocal axes of the conventional cell.", "The remaining notes are on the crystal's structure and ground state.", "The gap in r²SCAN is typically 20 to 30% too narrow, by our tests."], "caution": "The crystal's structure or ground state is in some doubt; see the notes after the results.", "structure": {"cell": {"a": 6.936, "b": 6.031, "c": 6.094}, "sites": [["K", "4a", 0, 0, 0], ["C", "4b", 0.25, 0.0028, 0.4948], ["O", "4b", 0.25, 0.6396, 0.1366], ["N", "4b", 0.25, 0.1404, 0.3557]], "relaxed_in": "r²SCAN", "starting_structure": "a calculated one from the Materials Project"}, "values": {"electron_mass_mₑ": 0.61, "electron_masses_by_direction_mₑ": {"along a": 0.52, "along b": 0.65, "along c": 0.66}, "electron_density_of_states_mass_mₑ": 0.61, "effective_density_of_conduction_states_at_300_K_per_cm3": 1.2e+19, "conduction_bottom_at": "Γ", "distance_to_the_next_conduction_band_eV": 2.23, "hole_mass_mₑ": 2.9, "hole_masses_by_direction_mₑ": {"along c": 2.0, "along b": 2.0, "along a": 26}, "hole_density_of_states_mass_mₑ": 4.0, "effective_density_of_valence_states_at_300_K_per_cm3": 2e+20, "valence_top_at": "zone-boundary point k = (1, 0, 0)", "distance_to_the_next_valence_band_eV": 0.12}, "ground_state": {"method": "r²SCAN", "program": "dft", "energy_above_hull_meV_per_atom": 53, "magnetic_order": "none"}, "notes_on_the_results": {"notes": ["The remaining notes are on the crystal's structure and ground state.", "The crystal lies 53 meV per atom above another structure of this formula, one from our own calculations in space group R-3c."]}, "run_times": {"this_property": ["r²SCAN single point with band energies, 2 runs (8 atoms, 4×4×4 k-mesh): 10 s (bands at 77 k-points) and 14 s (bands at 98 k-points) on 4 vCPUs (Intel Xeon).", "r²SCAN single point with band energies, 3 runs (8 atoms, 4×4×4 k-mesh): from 3 s to 22 s (both of those: bands at 320 k-points) on 16 vCPUs, summing to 29 s.", "BoltzTraP2, band interpolation and Boltzmann transport (8 atoms, 5 bands, 428 irreducible k-points): 9 s on 4 vCPUs (Intel Xeon).", "Together these used 9.9 vCPU-minutes."]}}